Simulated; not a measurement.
{"formula": "C12H16Fe2N4O2S2", "space_group": "Cc", "property": "Bader charges", "method": {"name": "r²SCAN+rVV10, with Bader's analysis of the density", "program": "our DFT code", "known_error": "In our tests on over 100 crystals, our DFT code's and VASP's mean charges of an element differed by 0.01 e in the median, and by about 0.3 e at most, in perchlorates, where our DFT code's match a calculation with all the electrons."}, "notes": ["Sites are numbered by element in the order of the structure's list, and are given only where an element's atoms differ by 0.05 e or more.", "A Bader charge is not an oxidation state: in a salt it's usually smaller, and in an alloy it also counts how the atoms share the space.", "Our own script averages the atoms' charges, and gives any maximum of the density on a bond between two like atoms of a non-metal or metalloid to those atoms.", "The remaining notes are on the crystal's structure and ground state.", "In a crystal of molecules, the gap in r²SCAN+rVV10 was typically 35 to 45% narrower than by G₀W₀ in our tests."], "caution": "The crystal's structure or ground state is in some doubt; see the notes after the results.", "structure": {"cell": {"a": 8.296, "b": 14.388, "c": 13.998, "beta": 100.14}, "sites": [["N", "4a", 0, 0.0132, 0], ["N", "4a", 0.0461, 0.3825, 0.3044], ["N", "4a", 0.2928, 0.4055, 0.7903], ["N", "4a", 0.3581, 0.1561, 0.9863], ["H", "4a", 0.0054, 0.288, 0.6697], ["H", "4a", 0.0788, 0.4138, 0.5092], ["H", "4a", 0.062, 0.0806, 0.6121], ["H", "4a", 0.1745, 0.0899, 0.5154], ["H", "4a", 0.1636, 0.2066, 0.2159], ["H", "4a", 0.3377, 0.5199, 0.7113], ["H", "4a", 0.2972, 0.1306, 0.7618], ["H", "4a", 0.3465, 0.2949, 0.144], ["H", "4a", 0.2891, 0.1122, 0.1944], ["H", "4a", 0.3705, 0.0159, 0.7899], ["H", "4a", 0.4497, 0.0634, 0.0947], ["H", "4a", 0.4016, 0.0708, 0.6799], ["H", "4a", 0.402, 0.0162, 0.9756], ["H", "4a", 0.4107, 0.412, 0.6732], ["H", "4a", 0.469, 0.3709, -0.0013], ["H", "4a", 0.5129, 0.4671, 0.7813], ["Fe", "4a", 0.0997, 0.2941, 0.9105], ["Fe", "4a", 0.3574, 0.3077, 0.4172], ["C", "4a", 0.0541, 0.0761, 0.5334], ["C", "4a", 0.1157, 0.359, 0.0157], ["C", "4a", 0.1671, 0.3536, 0.3505], ["C", "4a", 0.216, 0.3636, 0.8383], ["C", "4a", 0.2587, 0.2127, 0.9594], ["C", "4a", 0.3072, 0.2753, 0.5276], ["C", "4a", 0.2883, 0.1794, 0.2308], ["C", "4a", 0.3939, 0.4536, 0.7359], ["C", "4a", 0.3957, 0.0817, 0.7563], ["C", "4a", 0.4081, 0.2472, 0.1988], ["C", "4a", 0.4435, 0.4167, 0.467], ["C", "4a", 0.4519, 0.0766, 0.0182], ["O", "4a", 0.1252, 0.4022, 0.0868], ["O", "4a", 0.2765, 0.2538, 0.6025], ["S", "4a", 0.0119, 0.1836, 0.8005], ["S", "4a", 0.3368, 0.1601, 0.3624]], "relaxed_in": "r²SCAN+rVV10", "starting_structure": "a measured one from the Crystallography Open Database"}, "values": {"mean_charges_e": {"N": -1.56, "H": 0.07, "Fe": 0.81, "C": 0.55, "O": -1.24, "S": -0.33}, "charges_of_unlike_sites_e": {"H1": 0.06, "H2": 0.09, "H3": 0.07, "H4": 0.08, "H5": 0.06, "H6": 0.09, "H7": 0.11, "H8": 0.05, "H9": 0.02, "H10": 0.07, "H11": 0.05, "H12": 0.07, "H13": 0.08, "H14": 0.07, "H15": 0.09, "H16": 0.07, "C1": 0.41, "C2": 0.89, "C3": 0.84, "C4": 0.84, "C5": 0.85, "C6": 0.9, "C7": -0.08, "C8": 0.41, "C9": 0.4, "C10": -0.09, "C11": 0.85, "C12": 0.42}, "mean_basin_volumes_Å3": {"N": 18.1, "H": 6.5, "Fe": 9.6, "C": 10.1, "O": 19.8, "S": 23.3}}, "ground_state": {"method": "r²SCAN+rVV10", "program": "our DFT code", "energy_above_hull_meV_per_atom": 294, "magnetic_order": "none"}, "notes_on_the_results": {"notes": ["The remaining notes are on the crystal's structure and ground state.", "The crystal's relaxation moved far from the starting structure.", "Its volume ends 8% smaller than in the measured structure from which it began. The calculation leaves out thermal and zero-point expansion."]}, "run_times": {"this_property": ["Our DFT code, r²SCAN+rVV10 single point with Bader charges (76 atoms, 60 k-points): 2.5 min on 16 vCPUs (Intel Xeon)."]}}